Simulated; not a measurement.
{"material": "amorphous Sb₃₄In₁₁Te₅₅", "family": "selector and phase-change alloys", "design": {"base": "Te", "second": "In", "second_percent": 11, "third": "Sb", "third_percent": 34, "fourth": null, "fourth_percent": 0}, "nominal_atomic_percent": {"In": 11.0, "Sb": 34.0, "Te": 55.0}, "method": "One cell of this glass, which learned potentials quenched from the melt and DFT then relaxed. One cell's values scatter about the glass's. The melts were cooled under a load, which was chosen to bring six trial glasses near their measured densities. So fast a quench leaves more disorder than a real glass has, and the composition may really crystallise or unmix. VASP then calculated the cells in r²SCAN+rVV10 at one k-point, without spin. A cell counts as relaxed if no force is over 0.15 eV/Å. A learned potential proposes how the ions follow a strain or a field, and directions in which it slides are pinned. That can leave one cell's modulus a fifth too high. The moduli are Voigt's averages, an upper bound. Neighbours are counted within 0.4 Å of the sum of their covalent radii but not across four-membered rings, and their means are over the atoms. The mean bond length averages each kind of bond's median. The formation energy is from the elements' crystals and molecules, whose runs had their own cutoff and k-meshes, with no correction. The electrons' responses are plain r²SCAN's. The spectrum is of independent electrons on a finer mesh, with the empty bands raised by HSE06's shift. Tauc's line is fitted where α is 100,000 to 400,000 per cm. The index is at 1550 nm, from that spectrum alone. The index leaves out the defects' absorption, below the Tauc gap or under 0.25 eV in r²SCAN. A nearly gapless cell's index can be a fifth from the others'.", "check_against_measurements": {"summary": "Against measurements on chalcogenide films and glasses, this method's mean error, and its root-mean-square error in a change, were: density 3% low and 4% (32 cases, and 1 with no value); Young's modulus 14% low and 20% (32 cases); index 7% high and 11% (18 cases); dielectric constant κ 4% high and 24% (8 cases, and 2 with no value); Tauc gap 22% low and 29% (27 cases). Over amorphous materials of all sorts, they were 1% high and 2% for 50 bond lengths, and 1% high and 13% for 53 coordination numbers. Between like materials the Tauc gap did no better than predicting no change. There were too few cases to judge dielectric constant κ. No formation energy or thermal conductivity was compared.", "properties": {"density": {"bar": "met", "least_change_taken_as_resolved": "10%"}, "Young's modulus": {"bar": "missed, with an error in a change of 20%, against a bar of 13% and 44% for predicting no change", "least_change_taken_as_resolved": "22%"}, "refractive index": {"bar": "missed, with an error in a change of 11%, against a bar of 3.5% and 22% for predicting no change", "least_change_taken_as_resolved": "13%"}, "mean bond length": {"bar": "missed, with an error in a change of 2.7% among films, against a bar of 2% and 22% for predicting no change", "least_change_taken_as_resolved": "4%"}, "mean coordination number": {"bar": "missed, with an error in a change of 13% (15% among films), against a bar of 10% and 69% for predicting no change", "least_change_taken_as_resolved": "17%"}}, "failed": {"Tauc gap, between like materials": "an error in a change of 29%, against a bar of 9% and 24% for predicting no change"}}, "atoms_in_the_cell": {"In": 11, "Sb": 33, "Te": 54}, "density_g_per_cm3": 5.977, "youngs_modulus_gpa": 26.588, "mean_coordination": 2.816, "mean_bond_length_angstrom": 2.899, "formation_energy_ev_per_atom": -0.079, "refractive_index": 4.907, "tauc_gap_ev": 0.651, "bulk_modulus_gpa": 22.062, "shear_modulus_gpa": 10.233, "hse06_gap_between_levels_at_gamma_ev": 0.293, "failures": ["It gave no response to a field. Its gap in r²SCAN is under 0.25 eV, which is too narrow for a finite field."], "structure_from_the_learned_potential": {"cubic_cell_side_angstrom": 14.903, "positions_angstrom": {"In": [[4.905, 6.427, 1.406], [11.494, 11.027, 3.23], [13.894, 14.125, 9.258], [9.249, 8.854, 9.979], [7.172, 1.359, 10.843], [8.602, 13.324, 1.167], [6.28, 5.919, 9.095], [3.402, 11.643, 12.589], [11.283, 12.504, 13.158], [4.711, 10.961, 1.6], [14.495, 10.967, 5.92]], "Sb": [[3.308, 13.552, 4.716], [13.442, 0.678, 1.205], [2.151, 4.891, 8.505], [10.365, 0.718, 10.108], [12.591, 8.389, 12.988], [9.617, 6.586, 3.828], [8.42, 8.688, 2.157], [12.157, 3.258, 2.947], [1.656, 6.947, 4.828], [1.774, 7.396, 11.82], [9.739, 4.382, 1.813], [8.552, 12.961, 9.158], [12.536, 3.426, 13.492], [3.148, 12.166, 8.786], [11.073, 5.135, 6.523], [2.437, 14.407, 0.719], [3.331, 9.218, 5.647], [5.796, 1.925, 0.517], [2.762, 0.554, 11.625], [14.163, 8.202, 1.847], [7.23, 12.31, 12.091], [2.242, 1.475, 7.755], [0.091, 10.889, 0.951], [13.213, 4.093, 8.301], [6.982, 5.826, 4.728], [6.371, 8.377, 13.056], [10.99, 12.353, 7.114], [7.427, 3.328, 6.119], [9.268, 14.2, 5.02], [7.089, 14.339, 7.029], [3.839, 3.351, 12.058], [10.064, 9.628, 6.334], [2.1, 2.699, 4.044]], "Te": [[14.386, 3.423, 1.135], [4.32, 6.463, 13.473], [2.972, 2.251, 0.218], [13.867, 10.896, 13.194], [7.904, 6.7, 11.291], [8.684, 4.171, 8.455], [4.943, 10.048, 10.871], [2.096, 6.579, 2.089], [3.417, 4.975, 5.751], [5.659, 3.942, 2.557], [14.613, 6.897, 14.269], [8.81, 14.356, 13.238], [8.733, 11.62, 3.895], [12.864, 13.073, 4.904], [1.272, 13.722, 7.205], [12.707, 9.003, 4.944], [1.142, 4.641, 11.512], [7.736, 10.426, 8.208], [0.429, 1.621, 10.077], [5.002, 13.592, 2.426], [5.542, 8.711, 3.139], [14.744, 6.382, 7.647], [13.166, 5.371, 4.428], [10.035, 2.752, 5.197], [0.024, 14.627, 13.897], [9.658, 10.299, 12.359], [4.963, 3.439, 9.391], [4.418, 14.782, 9.423], [8.248, 0.704, 2.775], [6.488, 7.618, 6.885], [11.959, 0.742, 7.772], [3.474, 7.285, 9.388], [10.993, 1.58, 0.002], [1.264, 12.287, 10.932], [11.26, 8.01, 8.307], [5.443, 12.166, 6.249], [7.72, 6.752, 0.286], [1.011, 14.872, 3.138], [1.803, 10.836, 3.862], [11.413, 8.945, 1.142], [12.962, 11.456, 8.869], [4.926, 13.917, 13.254], [11.478, 12.99, 1.053], [4.263, 1.344, 5.324], [10.415, 3.323, 11.374], [6.783, 3.306, 13.223], [10.912, 5.553, 14.389], [12.485, 14.665, 11.788], [1.387, 9.735, 7.713], [2.636, 9.983, 14.786], [12.332, 5.536, 10.677], [0.044, 2.242, 5.969], [14.052, 7.993, 10.487], [7.14, 11.103, 0.037]]}}, "structure_relaxed_by_dft": {"cubic_cell_side_angstrom": 15.01, "positions_angstrom": {"In": [[4.922, 6.601, 1.465], [11.514, 11.106, 3.234], [13.946, 14.112, 9.363], [9.31, 8.915, 10.067], [7.273, 1.537, 11.264], [8.579, 13.462, 1.273], [6.249, 6.01, 9.111], [3.362, 11.691, 12.635], [11.288, 12.59, 13.302], [4.724, 11.031, 1.52], [14.637, 10.755, 5.672]], "Sb": [[3.5, 13.638, 4.731], [13.498, 0.735, 1.228], [2.221, 4.927, 8.454], [10.42, 0.718, 10.21], [12.718, 8.488, 12.967], [9.709, 6.64, 3.899], [8.724, 8.751, 2.096], [12.301, 3.381, 2.916], [1.812, 7.003, 4.863], [1.911, 7.446, 11.86], [9.83, 4.478, 1.816], [8.712, 12.981, 9.338], [12.604, 3.504, 13.536], [3.124, 12.285, 8.794], [11.16, 5.207, 6.53], [2.457, 14.483, 0.638], [3.462, 9.326, 5.532], [5.934, 2.047, 0.644], [2.628, 0.558, 11.652], [14.203, 8.164, 1.794], [7.191, 12.423, 12.282], [2.192, 1.375, 7.756], [0.095, 10.888, 1.029], [13.3, 4.218, 8.424], [7.028, 5.979, 4.701], [6.506, 8.422, 13.15], [11.103, 12.329, 7.262], [7.471, 3.463, 6.111], [9.472, 14.223, 5.133], [7.374, 14.556, 7.253], [3.789, 3.332, 12.125], [10.138, 9.64, 6.371], [1.986, 2.506, 3.975]], "Te": [[14.53, 3.447, 1.119], [4.391, 6.603, 13.606], [3.085, 2.229, 0.262], [13.914, 11.036, 13.339], [7.949, 6.726, 11.305], [8.701, 4.33, 8.454], [5.063, 10.119, 11.021], [2.066, 6.535, 2.138], [3.523, 4.981, 5.842], [5.541, 4.044, 2.667], [14.693, 6.966, 14.302], [8.791, 14.496, 13.417], [8.743, 11.687, 3.945], [12.977, 12.968, 5.01], [1.238, 13.757, 7.187], [12.624, 8.876, 4.871], [1.253, 4.665, 11.64], [7.804, 10.49, 8.272], [0.361, 1.572, 10.082], [5.05, 13.701, 2.34], [5.565, 8.893, 3.173], [14.856, 6.438, 7.679], [13.398, 5.302, 4.598], [10.032, 2.856, 5.122], [0.047, 14.86, 13.982], [9.634, 10.384, 12.46], [4.982, 3.474, 9.446], [4.402, 14.869, 9.523], [8.228, 0.68, 3.053], [6.452, 7.772, 6.889], [11.999, 0.672, 7.867], [3.477, 7.383, 9.376], [11.077, 1.637, 14.986], [1.208, 12.179, 10.918], [11.309, 8.002, 8.385], [5.659, 12.498, 6.383], [7.756, 6.736, 0.347], [1.053, 14.866, 3.127], [1.776, 10.862, 3.709], [11.456, 9.169, 0.987], [13.032, 11.425, 9.036], [4.851, 13.978, 13.366], [11.46, 13.145, 1.118], [4.264, 1.31, 5.317], [10.492, 3.32, 11.435], [7.015, 3.534, 13.618], [10.907, 5.597, 14.425], [12.52, 14.746, 11.904], [1.403, 9.825, 7.625], [2.572, 10.024, 14.852], [12.478, 5.661, 10.792], [15.005, 2.165, 5.997], [14.237, 8.004, 10.513], [7.234, 11.116, 0.049]]}}, "run_times": ["melt and quench on a learned NEP in LAMMPS, and an anneal on PET-MAD-S 1.6, 6 runs (98 to 102 atoms): 1,399 to 1,797 s each on 4 vCPUs (AMD EPYC).", "r²SCAN+rVV10 relaxation in VASP, 6 runs (98 to 102 atoms): 813 to 1,440 s each on 16 vCPUs (AMD EPYC, Intel Xeon).", "r²SCAN response to a field in VASP, 3 runs (98 to 102 atoms): 2,693 to 5,610 s each on 16 vCPUs (AMD EPYC).", "r²SCAN+rVV10 force constants in VASP, 3 runs (98 to 102 atoms): 566 to 825 s each on 16 vCPUs (AMD EPYC, Intel Xeon).", "r²SCAN+rVV10 elastic constants in VASP, 6 runs (98 to 102 atoms): 907 to 1,351 s each on 16 vCPUs (AMD EPYC, Intel Xeon).", "HSE06 levels in VASP, 4 runs (98 to 102 atoms): 229 to 380 s each on 16 vCPUs (AMD EPYC).", "r²SCAN optical spectrum in VASP, 4 runs (98 to 102 atoms): 542 to 801 s each on 16 vCPUs (AMD EPYC).", "r²SCAN response to a field in VASP, with no result: 64 s on 16 vCPUs (Intel Xeon)."]}